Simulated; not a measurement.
{"formula": "VCoRhGa", "space_group": "F-43m", "property": "magnetic moments under pressure", "method": {"name": "r²SCAN, from cells of slightly less and more volume with the shape and atoms relaxed, at 0 K", "program": "dft", "known_error": "In our tests of r²SCAN on three strongly magnetic metals, the net moment's fall with pressure was within 12% of the measured one in two of them, but three times too small in YFe₂, and in 29 crystals whose d ln m/d ln V was 1 or more, another meta-GGA found no magnetic order in half, and typically differed by a factor of two in the rest."}, "notes": ["The remaining notes are on the crystal's structure and ground state.", "r²SCAN puts the magnetic metals Cr, Fe and Co too low in energy beside many of their compounds, so one that has been made can seem unstable, most of all where that element is among its competing phases.", "r²SCAN can give a metal moments that are too large, or that the real one lacks, and can choose the wrong order."], "caution": "The crystal's structure or ground state is in some doubt; see the notes after the results.", "values": {"log_moment_slope_with_log_volume": 0.29, "hydrostatic_bulk_modulus_GPa": 212}, "structure": {"cell": {"a": 5.903}, "sites": [["V", "4a", 0, 0, 0], ["Co", "4c", 0.25, 0.25, 0.25], ["Rh", "4d", 0.75, 0.75, 0.75], ["Ga", "4b", 0.5, 0.5, 0.5]], "relaxed_in": "r²SCAN", "starting_structure": "a calculated one from the Alexandria database"}, "ground_state": {"method": "r²SCAN", "program": "dft", "energy_above_hull_meV_per_atom": 12, "magnetic_order": "ferromagnetic"}, "notes_on_the_results": {"notes": ["With 2% less and more volume (steps of 0.02 in ln V), and the shape and atoms relaxed, in the same magnetic order, the pressure changes by +4.43 and −4.03 GPa, which is a bulk modulus of 212 GPa.", "The integral of the spin density's size, which is 0.59 μB per atom, changes by −0.56% when squeezed and by +0.58% when stretched, so d ln m/d ln V is 0.29. The net moment doesn't change.", "The remaining notes are on the crystal's structure and ground state.", "The crystal's relaxation moved far from the starting structure.", "The crystal's relaxation began in space group I-4m2 with 4 atoms in the primitive cell, and ended within 0.03 Å of the higher symmetry of space group F-43m."]}, "run_times": {"this_property": ["r²SCAN relaxation in a fixed cell, 3 runs (4 atoms, 16×16×16 k-mesh, spin-polarised, 1 step): 8 to 9 s each on 16 vCPUs (AMD EPYC), summing to 25 s."]}}